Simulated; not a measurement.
{"formula": "SnNS", "space_group": "P2_1/c", "property": "spin–orbit splittings at the band edges", "method": {"name": "r²SCAN with spin–orbit coupling", "program": "dft", "known_error": "In our tests on 11 semiconductors with no atom heavier than tellurium, r²SCAN's split-off energies were typically 5% under the measured ones (in Carrier and Wei, arXiv:cond-mat/0403409), while its gaps are usually too narrow, and its spin splittings have had only one test against measurement (Sakano et al., arXiv:1205.3005)."}, "notes": ["The bands, and so the gap, were made self-consistent with spin–orbit coupling, with no atom moved.", "The crystal has an inversion, which with time reversal keeps every level twofold, so no band's spins are split.", "Coordinates of k are in the reciprocal axes of the conventional cell.", "The remaining notes are on the crystal's structure and ground state.", "The gap in r²SCAN+rVV10 is typically 20 to 30% too narrow, by our tests."], "values": {"r²SCAN_gap_without_the_coupling_eV": 1.66, "r²SCAN_gap_with_the_coupling_eV": 1.61, "valence_top_at": "near k = (0.21, 0, 0.23)", "conduction_bottom_at": "near k = (0.5, 0.4, 0)", "valence_spin_splitting_meV": 0, "valence_spin_splitting_coefficient_α_eV_Å": 0, "conduction_spin_splitting_meV": 0, "conduction_spin_splitting_coefficient_α_eV_Å": 0}, "structure": {"cell": {"a": 9.331, "b": 4.037, "c": 8.149, "beta": 102.59}, "sites": [["Sn", "4e", 0.1607, 0.2479, 0.1648], ["N", "4e", 0.514, 0.0841, 0.0539], ["S", "4e", 0.1194, 0.7498, 0.4046]], "relaxed_in": "r²SCAN+rVV10", "starting_structure": "a calculated one from the Alexandria database"}, "ground_state": {"method": "r²SCAN+rVV10", "program": "dft", "energy_above_hull_meV_per_atom": 65, "magnetic_order": "none"}, "notes_on_the_results": {"notes": ["Without the coupling, neither edge is a threefold level that lies clear of the other bands, so no split-off energy is given."]}, "run_times": {"this_property": ["r²SCAN single point, 2 runs (12 atoms): 11 s (36 k-points) and 16 s (120 k-points) on 4 vCPUs (AMD EPYC).", "r²SCAN single point with band energies (12 atoms, 36 k-points, bands at 94 k-points): 16 s on 16 vCPUs (AMD EPYC).", "r²SCAN single point with band energies, 3 runs (12 atoms, 36 k-points): from 13 s (bands at 11 k-points) to 17 s (bands at 33 k-points) on 4 vCPUs (AMD EPYC), summing to 45 s.", "r²SCAN+SOC single point with band energies (12 atoms, 36 k-points, with a search for the band edges over many further k-points): 15 s on 16 vCPUs (AMD EPYC).", "Together these used 13 vCPU-minutes."]}}